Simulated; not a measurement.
{"formula": "Hf6Ru5Rh", "space_group": "Immm", "property": "orbital make-up of the electronic states", "method": {"name": "r²SCAN, with Löwdin's projections of the states", "program": "our DFT code", "known_error": "In our tests on 61 crystals, our DFT code and VASP agreed within 0.05 eV on a centre and 1 point on a share nine times in ten, but another choice of orbitals often changes a share by 10 to 60% of itself, and typically moves a centre by 0.1 eV, or by 0.3 for an early metal's d and 0.7 for a metal's p."}, "notes": ["Our DFT code projects the states on free atoms' orbitals, made orthogonal by Löwdin's method, and our own script averages over energy, so counts and shares are approximate.", "A shell's centre is the mean energy of the middle 80% of its filled states, over all its element's atoms, and its marks are the means around their 10% and 90% points. Its count includes its share of the bonds, so a formally empty shell has one too.", "Energies are from the Fermi level, and states are counted down to −12 eV, or −17 for Hf 5d. A shell may have gaps between its marks, so its centre is a mean and needn't be a level. Weight in a distant band can pull a mark far out, and the centre too.", "Densities of states are of both spins, and are converged to about 5%, except beside narrow peaks and in dips. Those at the Fermi level are averaged over about 0.1 eV, so beside a steep edge they take in its tail.", "The rest of the states lies in shells that aren't named, such as most elements' outer s, or in no orbital, as between the atoms. Most metals' empty p shells aren't projected on, so their neighbours' counts and shares take in part of that weight.", "These states are calculated without spin–orbit coupling, which would split Hf 5d."], "values": {"filled_shells": {"Hf 5d": {"electrons_per_atom": 2.8, "centre_eV": -3.32, "lower_mark_eV": -5.1, "upper_mark_eV": -1.3}, "Ru 4d": {"electrons_per_atom": 7.4, "centre_eV": -3.1, "lower_mark_eV": -4.7, "upper_mark_eV": -1.8}, "Rh 4d": {"electrons_per_atom": 8.3, "centre_eV": -3.66, "lower_mark_eV": -5.0, "upper_mark_eV": -2.1}}, "states_at_the_fermi_level_per_eV_per_atom": 0.37, "mean_states_per_eV_per_atom_in_ranges_from_the_fermi_level": {"−1.5 to 0 eV": 0.27, "−0.3 to 0 eV": 0.28, "0 to 0.3 eV": 0.55, "0 to 1.5 eV": 0.94}, "shares_at_the_fermi_level_percent": {"Hf 5d": 41, "Ru 4d": 35, "Rh 4d": 13, "the rest": 12}, "states_at_the_fermi_level_per_eV_per_atom_of_its_element": {"Hf 5d": 0.3, "Ru 4d": 0.31, "Rh 4d": 0.56}}, "structure": {"cell": {"a": 4.565, "b": 6.49, "c": 13.689}, "sites": [["Hf", "4g", 0, 0.2477, 0], ["Hf", "8l", 0, 0.2511, 0.3328], ["Ru", "2b", 0, 0.5, 0.5], ["Ru", "4i", 0, 0, 0.1665], ["Ru", "4j", 0.5, 0, 0.3336], ["Rh", "2c", 0.5, 0.5, 0]], "relaxed_in": "r²SCAN", "starting_structure": "a calculated one from the Alexandria database"}, "ground_state": {"method": "r²SCAN", "program": "our DFT code", "energy_above_hull_meV_per_atom": 17, "magnetic_order": "none"}, "notes_on_the_results": {"notes": ["Within 1.5 eV of the Fermi level the density of states, per eV and atom and averaged over about 0.1 eV, is highest (1.39) at the upper end of that range. Within 1.5 eV of the Fermi level it is lowest (0.18) at −0.35 eV."]}, "run_times": {"this_property": ["Our DFT code, r²SCAN single point with density of states (12 atoms, 8×8×8 k-mesh, 15×15×15 k-mesh for the density of states): 64 s on 16 vCPUs (AMD EPYC)."]}}